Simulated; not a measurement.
{"formula": "C2H14Mn2N2O10P2", "space_group": "P1", "property": "band gap and magnetic moments under pressure", "method": {"name": "r²SCAN+U+rVV10 (U = 1.7 eV on Mn), from cells of slightly less and more volume with the shape and atoms relaxed, at 0 K", "program": "dft", "known_error": "In our tests of r²SCAN on nine mostly stiff crystals without moments, the gap's dE/d ln V was on average 1.0 eV from the measured one and its dE/dP 7 meV per GPa, though a soft crystal's error per GPa can be many times that, and those tests say nothing of a magnet's slopes."}, "notes": ["Its molecules, chains or layers are only weakly bound to one another, so the modulus, and any slope per GPa, is rough.", "The remaining notes are on the crystal's structure and ground state.", "In our tests on oxides of divalent Mn or Ni, the gap in r²SCAN with a U was mostly too narrow, by up to 1.8 eV.", "r²SCAN+U+rVV10 can choose the wrong magnetic order, or give one to a crystal that really has none."], "caution": "Some of these results are doubtful; see the notes after them.", "structure": {"cell": {"a": 4.886, "b": 5.759, "c": 9.879, "alpha": 77.82, "beta": 87.87, "gamma": 85.13}, "sites": [["N", "1a", 0, 0, 0], ["N", "1a", 0.4366, 0.487, 0.9043], ["H", "1a", 0.06, 0.4513, 0.281], ["H", "1a", 0.1515, 0.0295, 0.0651], ["H", "1a", 0.2885, 0.4648, 0.8372], ["H", "1a", 0.4391, 0.0925, 0.6361], ["H", "1a", 0.4407, 0.3413, 0.9892], ["H", "1a", 0.453, 0.6863, 0.0588], ["H", "1a", 0.4763, 0.8533, 0.8857], ["H", "1a", 0.5528, 0.8353, 0.6187], ["H", "1a", 0.6279, 0.4757, 0.8531], ["H", "1a", 0.8102, 1.0078, 0.0505], ["H", "1a", 0.9563, 0.7199, 0.2761], ["H", "1a", 0.9631, 0.6326, 0.0238], ["H", "1a", 0.9907, 0.1434, 0.9136], ["H", "1a", 0.9896, 0.7927, 0.8489], ["Mn", "1a", 0.0677, 0.9798, 0.4753], ["Mn", "1a", 0.5675, 0.4937, 0.4297], ["C", "1a", 0.0657, 0.7725, 0.9536], ["C", "1a", 0.3742, 0.7113, 0.9543], ["P", "1a", 0.5118, 0.0617, 0.2702], ["P", "1a", 0.9946, 0.4323, 0.634], ["O", "1a", 0.3051, 0.4273, 0.6077], ["O", "1a", 0.3602, 0.2651, 0.3323], ["O", "1a", 0.3764, 0.8314, 0.3441], ["O", "1a", 0.3859, 0.9317, 0.6387], ["O", "1a", 0.4677, 0.1018, 0.1133], ["O", "1a", 0.8192, 0.0399, 0.2979], ["O", "1a", 0.8501, 0.6786, 0.566], ["O", "1a", 0.866, 0.2495, 0.5646], ["O", "1a", 0.8974, 0.5665, 0.2661], ["O", "1a", 0.9373, 0.3821, 0.7911]], "relaxed_in": "r²SCAN+U+rVV10 (U = 1.7 eV on Mn)", "starting_structure": "a measured one from the Crystallography Open Database"}, "values": {"gap_slope_with_pressure_meV_per_GPa": 24.5, "gap_slope_with_log_volume_eV": -1.24, "least_direct_gap_slope_with_log_volume_eV": -0.67, "log_moment_slope_with_log_volume": 0.04, "hydrostatic_bulk_modulus_GPa": 50.4}, "ground_state": {"method": "r²SCAN+U+rVV10", "program": "dft", "energy_above_hull_meV_per_atom": 42, "band_gap_eV": 4.03, "magnetic_order": "ferrimagnetic"}, "notes_on_the_results": {"notes": ["With 2% less and more volume (steps of 0.02 in ln V), and the shape and atoms relaxed, in the same magnetic order, the pressure changes by +1.05 and −0.97 GPa, which is a bulk modulus of 50.4 GPa. Each 1% of volume changes a by 0.46%, b by 0.30% and c by 0.24%, and the angles too.", "The r²SCAN+U+rVV10 gap changes by +24 meV when squeezed and by −25 meV when stretched, so dE/d ln V is −1.24 eV and dE/dP is 24.5 meV per GPa.", "The least direct gap changes by +15 meV when squeezed and by −12 meV when stretched, so its dE/d ln V is −0.67 eV and its dE/dP is 13.3 meV per GPa.", "The integral of the spin density's size, which is 0.31 μB per atom, changes by −0.07% when squeezed and by +0.07% when stretched, so d ln m/d ln V is 0.04.", "A slope of under 1 eV in the volume is within the method's error, so even its sign is unsure.", "The remaining notes are on the crystal's structure and ground state.", "Its opposed Mn moments are equal, as in an antiferromagnet, and it counts as ferrimagnetic only because no symmetry relates their sites."]}, "run_times": {"this_property": ["r²SCAN+U+rVV10 relaxation in a fixed cell, 11 runs (32 atoms, 144 k-points, spin-polarised): from 87 s (4 steps) to 2.6 min (7 steps) on 16 vCPUs (AMD EPYC), summing to 22 min.", "r²SCAN+U+rVV10 single point with band energies, 3 runs (32 atoms, 144 k-points, spin-polarised): from 51 s (bands at 65 k-points) to 67 s (bands at 59 k-points) on 16 vCPUs (AMD EPYC), summing to 3.0 min.", "Together these used 6.7 vCPU-hours."]}}